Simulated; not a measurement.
{"formula": "Cs2Mg(SCN)4·2H2O", "space_group": "C2/c", "property": "Bader charges", "method": {"name": "r²SCAN+rVV10, with Bader's analysis of the density", "program": "our DFT code", "known_error": "In our tests on over 100 crystals, our DFT code's and VASP's mean charges of an element differed by 0.01 e in the median, and by about 0.3 e at most, in perchlorates, where our DFT code's match a calculation with all the electrons."}, "notes": ["A Bader charge is not an oxidation state: in a salt it's usually smaller, and in an alloy it also counts how the atoms share the space.", "Our own script averages the atoms' charges, and gives any maximum of the density on a bond between two like atoms of a non-metal or metalloid to those atoms.", "The remaining notes are on the crystal's structure and ground state.", "The gap in r²SCAN+rVV10 is typically 20 to 30% too narrow, by our tests."], "values": {"mean_charges_e": {"Cs": 0.86, "Mg": 1.78, "C": 0.5, "O": -1.26, "N": -1.5, "H": 0.61, "S": 0.15}, "mean_basin_volumes_Å3": {"Cs": 35.4, "Mg": 4.8, "C": 10.3, "O": 17.1, "N": 19.6, "H": 2.6, "S": 29.9}}, "structure": {"cell": {"a": 15.512, "b": 11.355, "c": 11.187, "beta": 133.22}, "sites": [["Cs", "8f", 0.1472, 0.3679, 0.1597], ["Mg", "4a", 0, 0, 0], ["C", "8f", 0.0973, 0.2413, 0.4668], ["C", "8f", 0.2422, 0.1211, 0.117], ["O", "8f", 0.1078, 0.0525, 0.7471], ["N", "8f", 0.0553, 0.1512, 0.4578], ["N", "8f", 0.1484, 0.0911, 0.0616], ["H", "8f", 0.108, 0.1349, 0.772], ["H", "8f", 0.1119, 0.0067, 0.8238], ["S", "8f", 0.1267, 0.3417, 0.8045], ["S", "8f", 0.1523, 0.3674, 0.4817]], "relaxed_in": "r²SCAN+rVV10", "starting_structure": "a calculated one from the Materials Cloud three-dimensional crystals database, as copied in the data set Massive Atomic Diversity"}, "ground_state": {"method": "r²SCAN+rVV10", "program": "our DFT code", "energy_above_hull_meV_per_atom": 99, "magnetic_order": "none"}, "run_times": {"this_property": ["Our DFT code, r²SCAN+rVV10 single point with Bader charges (42 atoms, 60 k-points): 44 s on 16 vCPUs (AMD EPYC)."]}}